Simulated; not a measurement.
{"formula": "Y5InTe4", "space_group": "I4/m", "property": "band gap", "method": {"name": "HSE06, without phonons or spin–orbit coupling, but for the values that name the coupling", "program": "dft", "known_error": "In our tests HSE06 closed several narrow gaps, of up to 0.3 eV, and an optical one of 0.75 eV. A zero can also be false where the real crystal has a lower symmetry."}, "notes": ["The calculation keeps the crystal's symmetry, so it could miss a gap that needs orbitals or charges to order, or atoms to pair."], "values": {"band_gap_eV": 0.0, "band_gap_with_spin_orbit_eV": 0.0}, "structure": {"cell": {"a": 9.756, "c": 6.146}, "sites": [["Y", "2a", 0, 0, 0], ["Y", "8h", 0.2099, 0.4021, 0], ["In", "2b", 0, 0, 0.5], ["Te", "8h", 0.0959, 0.6973, 0]], "relaxed_in": "r²SCAN+rVV10", "starting_structure": "a calculated one from the Alexandria database"}, "ground_state": {"method": "r²SCAN+rVV10", "program": "dft", "energy_above_hull_meV_per_atom": 0, "band_gap_eV": 0.0, "band_gap_with_spin_orbit_eV": 0.0, "magnetic_order": "none"}, "notes_on_the_results": {"notes": ["When HSE06 is made self-consistent with spin–orbit coupling, there is still no gap."]}, "run_times": {"this_property": ["HSE06 single point with band energies (10 atoms, 81 k-points, bands at 6 k-points): 4.2 min on 16 vCPUs (Intel Xeon).", "r²SCAN+SOC single point with band energies (10 atoms, 96 k-points, with a search for the band edges over many further k-points): 21 s on 16 vCPUs (AMD EPYC).", "HSE06+SOC single point with band energies (10 atoms, 81 k-points, bands at 3 k-points): 2.9 min on 32 vCPUs (AMD EPYC).", "r²SCAN single point, 2 runs (10 atoms): 6 s (32 k-points) and 19 s (320 k-points) on 4 vCPUs (AMD EPYC).", "r²SCAN single point with band energies (10 atoms, 160 k-points, bands at 112 k-points): 13 s on 16 vCPUs (AMD EPYC).", "Together these used 2.8 vCPU-hours."]}}